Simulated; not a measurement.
{"formula": "Cs2PaI2Cl4", "space_group": "I4/mmm", "property": "magnetic ordering temperature, exchange couplings and magnons", "method": {"name": "r²SCAN+rVV10 fit to collinear orders' energies, with a classical Monte Carlo", "program": "The DFT code and UppASD 6.0.2", "known_error": "Our tests had too few crystals with such spins to give its error."}, "notes": ["These values belong to the calculated collinear order, which may well not be the real one, and another order would have others.", "The couplings are from the energies of collinear orders, with the relaxed crystal held. 10 runs were made, in cells of up to 36 atoms. The k-meshes have 9 to 27 points.", "The Curie–Weiss temperature is much rougher than an ordering temperature, and can have the wrong sign where couplings compete.", "With the same couplings, quantum spins S would have mean-field and Curie–Weiss temperatures (S + 1)/S times as large as these classical ones.", "The remaining notes are on the crystal's structure and ground state.", "Few compounds of Pa have been made, so a missing competing phase is likelier than usual.", "A partly filled 5f shell has several states in r²SCAN, and a calculation can end in one that is up to 0.1 eV per atom above the lowest, with another gap and another ranking of the magnetic orders.", "r²SCAN puts the filled 5f levels of protactinium too high and the empty ones too low, so the real gap may be much wider than r²SCAN's, as it was by 1.5 to 2 eV in our tests of three dioxides.", "With spin–orbit coupling a gap in r²SCAN+rVV10 is usually too narrow, so it needn't be nearer the real one than the gap without.", "r²SCAN+rVV10 can choose the wrong magnetic order, or give one to a crystal that really has none."], "caution": "Some of these results are doubtful; see the notes after them.", "structure": {"cell": {"a": 7.899, "c": 10.928}, "sites": [["Cs", "4d", 0, 0.5, 0.25], ["Pa", "2a", 0, 0, 0], ["I", "4e", 0, 0, 0.2782], ["Cl", "8h", 0.2354, 0.2354, 0]], "relaxed_in": "r²SCAN+rVV10", "starting_structure": "a calculated one from the Alexandria database"}, "values": {"curie_temperature_K": null}, "ground_state": {"method": "r²SCAN+rVV10", "program": "dft", "energy_above_hull_meV_per_atom": 19, "magnetic_order": "ferromagnetic", "kind_of_order_is_decided_in_this_method": false}, "notes_on_the_results": {"notes": ["Because of the f moments of Pa, none of the figures below is given as a value.", "They are fitted to E = −Σ J e·e over pairs of unit vectors, so a positive J favours parallel spins. There are 2 couplings, out to 7.9 Å, which take in those of longer bonds. Of the couplings, 1 is too small to tell from none, and taken as none. The fit misses the energies by 0.00 meV per spin, where those energies span 0.30 meV per spin. The spins are Pa 1.0 μB, by the orders' net moments. Spin–orbit coupling is left out, and the functional describes the f moments of Pa badly, so what follows may be far from the truth. One of the orders lies 0.30 meV per spin below the calculated order.", "The chief couplings in meV, each with the first atom's number of such neighbours: Pa–Pa −0.04 (8 at 7.81 Å).", "All of one atom's couplings add up to: Pa −0.30 meV.", "Cooled in UppASD, the model ends in another collinear order, 0.30 meV per spin below this order. In that state the Pa–Pa pairs at 7.81 Å that are parallel in this order have a mean cosine of −1.00.", "In a classical Monte Carlo (UppASD) the cooled state orders at 0.91 K, against 1.2 K in mean field. That state isn't the collinear order that was calculated. The Curie–Weiss temperature is −1.2 K for these classical spins.", "The remaining notes are on the crystal's structure and ground state.", "The ground state's moments on protactinium are the spins alone, without the orbital moments that spin–orbit coupling brings. The real moments on protactinium, and their order, may be quite different, or they may vanish.", "The magnetic order is undecided, since the lowest states are too close to rank with confidence. The spins lie 7.8 Å or more apart and hardly couple, so they would be paramagnetic at all but the lowest temperatures."]}, "run_times": {"this_property": ["r²SCAN+rVV10 single point, 4 runs (18 atoms, spin-polarised): from 30 s (3×3×3 k-mesh) to 36 s (16 k-points) on 4 vCPUs (Intel Xeon), summing to 2.2 min.", "r²SCAN+rVV10 single point, 6 runs (spin-polarised): from 8 s (18 atoms, 18 k-points) to 60 s (36 atoms, 12 k-points) on 16 vCPUs, summing to 2.6 min.", "UppASD, classical Heisenberg Monte Carlo temperature scan with the model's ground state (1 spin and 4 couplings per cell, supercells of some thousands of spins): 17 s on 16 vCPUs (Intel Xeon).", "Together these used 55 vCPU-minutes."]}}